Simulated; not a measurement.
{"formula": "AgAl5Te8", "space_group": "C2", "property": "relaxed structure and formation energy", "method": {"name": "r²SCAN+rVV10", "program": "dft"}, "notes": ["A learned potential took the relaxation's first steps, and DFT finished it. No distortion of lower symmetry was looked for, except any that an order of spins or orbitals brings, so the crystal may be unstable against one.", "The values with spin–orbit coupling rest on a further run, with no atom moved. All the others leave it out.", "The hull is built from a list of measured and predicted phases of these elements, in the same method. Most of those were relaxed by a learned potential and then loosely by DFT, which in a few left the potential's cell as it was.", "In our tests the cohesive energies of 22 transition metals missed by 0.4 eV per atom on average, and a compound carries its elements' errors in proportion.", "A label such as Al1 counts that element's sites, in the structure's order.", "The formation energy is relative to fcc Ag, fcc Al and trigonal Te.", "r²SCAN+rVV10 puts Cu's and Ag's filled d levels too high, so such a compound's gap is typically 0.6 to 1.1 eV too narrow, and can close.", "With spin–orbit coupling a gap in r²SCAN+rVV10 is usually too narrow, so it needn't be nearer the real one than the gap without."], "structure": {"cell": {"a": 8.554, "b": 11.873, "c": 8.578, "beta": 90.35}, "sites": [["Ag", "2a", 0, 0, 0], ["Al", "2a", 0, 0.4823, 0], ["Al", "2b", 0, 0.0104, 0.5], ["Al", "2b", 0, 0.4946, 0.5], ["Al", "4c", 0.2367, 0.2461, 0.2493], ["Te", "4c", 0.0042, 0.6255, 0.2477], ["Te", "4c", 0.023, 0.1363, 0.7425], ["Te", "4c", 0.2436, 0.8679, 0.4879], ["Te", "4c", 0.2468, 0.3571, 0.989]], "relaxed_in": "r²SCAN+rVV10", "before_relaxation": {"source": "a guess, made by putting other elements into another crystal's structure, and relaxing or resizing it with learned potentials", "space_group": "C2", "cell": {"a": 8.599, "b": 12.007, "c": 8.627, "beta": 90.32}, "sites": [["Ag", "2a", 0, 0, 0], ["Al", "2a", 0, 0.4841, 0], ["Al", "2b", 0, 0.0118, 0.5], ["Al", "2b", 0, 0.4978, 0.5], ["Al", "4c", 0.238, 0.248, 0.2478], ["Te", "4c", 0.0045, 0.6266, 0.247], ["Te", "4c", 0.0194, 0.1371, 0.7417], ["Te", "4c", 0.2443, 0.8712, 0.4912], ["Te", "4c", 0.2452, 0.3588, 0.9889]]}}, "values": {"formation_energy_eV_per_atom": -0.488, "energy_above_hull_meV_per_atom": 1, "cohesive_energy_eV_per_atom": 3.48, "band_gap_eV": 1.2, "gap_is_direct": true, "least_direct_gap_eV": 1.2, "density_g_per_cm3": 4.82, "volume_Å3_per_atom": 31.11, "magnetic_order": "none", "formation_energy_with_spin_orbit_eV_per_atom": -0.478, "band_gap_with_spin_orbit_eV": 1.05, "least_direct_gap_with_spin_orbit_eV": 1.05, "dimensions_of_bonding": 3, "is_polar": true, "nearest_neighbours_Å": {"Al–Te": 2.57, "Ag–Te": 2.75}, "neighbours": {"Ag": "4 Te at 2.75 Å [AgTe₄ tetrahedron, angles 104 to 113°]", "Al1 and Al3": "4 Te at 2.58 to 2.72 Å [AlTe₄ tetrahedron, angles 103 to 112°]", "Al2 and Al4": "4 Te at 2.57 to 2.70 Å [AlTe₄ tetrahedron, angles 102 to 118°]", "Te1 and Te3": "3 Al at 2.66 to 2.72 Å", "Te2 and Te4": "2 Al at 2.57 to 2.59 Å and 1 Ag at 2.75 Å"}, "lowest_mixture_of_other_formulas": [{"formula": "Al2Te3", "space_group": "P2_1/c", "share_of_atoms": 0.714, "formation_energy_eV_per_atom": -0.526, "structure_is_from": "the Materials Project"}, {"formula": "AgAlTe2", "space_group": "I-42d", "share_of_atoms": 0.286, "formation_energy_eV_per_atom": -0.398, "structure_is_from": "the Materials Project"}], "energy_above_that_mixture_meV_per_atom": 1}, "notes_on_the_results": {"notes": ["Through its 4 Te, Ag shares corners with 8 Al. Through their 4 Te, Al1, Al2 and Al4 each share corners with 2 Ag and 6 Al (Al–Te–Al 103 to 111°). Through its 4 Te, Al3 shares corners with 8 Al (Al–Te–Al 103 to 107°).", "Another structure of this formula, one built by analogy with a form of AgIn₅Te₈, in space group P-42m, lies 6 meV per atom above the crystal.", "The relaxed crystal is itself among the listed phases, one built by analogy with a form of AgIn₅Te₈.", "No moments survive from a start with parallel spins.", "The band gap is direct, at Γ."], "on_the_method": {"known_error": "On compounds with a large volume per atom in our tests, it missed measured formation enthalpies by 0.06 eV per atom and volumes by 1.7% on average. Its competing phases and elements may have used any of our builds. Put on one zero, their energies agreed within 0.13 meV per atom in nine of ten, but about one magnetic run in fifty ended in another state."}}, "run_times": {"relaxation_and_ground_state": ["The learned potential PET-MAD, first guess at the structure, which DFT may not use (14 atoms): 18 s on 4 vCPUs (AMD EPYC).", "r²SCAN+rVV10 single point, 2 runs (14 atoms): 13 s (18 k-points) and 31 s (3×3×3 k-mesh, spin-polarised) on 4 vCPUs (AMD EPYC).", "r²SCAN+rVV10 single point (14 atoms, 96 k-points): 15 s on 16 vCPUs (AMD EPYC).", "r²SCAN+rVV10 relaxation (14 atoms, 3×3×3 k-mesh, 6 steps): 15 s on 16 vCPUs (AMD EPYC).", "r²SCAN+rVV10 single point with band energies (14 atoms, 24 k-points, bands at 44 k-points): 16 s on 16 vCPUs (AMD EPYC).", "r²SCAN+rVV10 single point with band energies (14 atoms, 24 k-points, bands at 14 k-points): 21 s on 4 vCPUs (AMD EPYC).", "r²SCAN+rVV10+SOC single point with band energies, 2 runs (14 atoms, 18 k-points): 21 s (bands at 8 k-points) and 25 s (with a search for the band edges over many further k-points) on 16 vCPUs (AMD EPYC).", "Together these used 30 vCPU-minutes."]}}